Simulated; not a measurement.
{"film": "amorphous Ga–Zn oxide (Ga:Zn = 5:1)", "defect": "an oxygen vacancy", "method": "Plane-wave PAW DFT in VASP 6.6.1, with the potentials In_d, Ga_d_GW, Zn, O and H, at 450 eV, in a periodic amorphous cell of about 72 metal atoms, made self-consistent at the one k-point (¼, ¼, ¼). Each run begins with a rough one in PBEsol, which in a charged cell gives a BRMIX warning, as it starts from neutral atoms. Every run is a single point at a structure that r²SCAN relaxed in our DFT code, in a cell that a learned potential had quenched. A defect's structure is a minimum from a search about one site. It needn't be the lowest there, nor its charge the stable one. The cell has one defect for about 100 O, and a uniform background cancels any charge. Its O are matched to the perfect film's by the least movement, which also names any vacant site, and a distance from the defect is from the nearest of that site and its H. The O K edge is the absorption of X-rays by one O's 1s electron, in the dipole approximation, as the mean of three polarisations. The cell is made self-consistent, without spin, with a whole 1s electron or half of one taken from that O and from the cell, in the meta-GGA r²SCAN or LAK. With that density held, the empty levels are found at four special k-points. A line's energy is its level, plus the cost in total energy of the whole hole in the same functional, plus one constant for each method, which puts crystalline ZnO's highest peak at 537.6 eV, the median of seven published spectra, which span 1.1 eV. Lines are Gaussians, 1 eV wide at half height, and there are no vibrations or excitations of a second electron. Everything is for 528 to 548 eV. The edge is where the cross-section first reaches 0.25 Mb, the mean energy is weighted by it, and a peak is a maximum that stands out by 3% of the highest. An initial-state shift is the depth of r²SCAN's 1s level with no hole, less the mean in the perfect cell. For that, the levels of the half of the atoms that lie furthest from the defect are aligned with the perfect cell's. The O is the hydroxyl's, or at a vacancy the one within 4 Å whose level the vacancy changes most, up or down. It's compared with the O at the same site of the perfect film. A film's spectrum would be the mean over all its O. In, Ga and Zn count as bonded to O within 2.65, 2.35 and 2.5 Å, and to H within 2.45, 2.2 and 2.25, and H to O within 1.3.", "film's_making": "The film is modelled by 8 cubic, periodic and stoichiometric cells of 174 atoms, with no surface and no hydrogen of their own. A learned potential cooled each from a melt, at 10 K/ps from 1,900 to 700 K, at no pressure. r²SCAN relaxed the cells to zero pressure, though a cube keeps a shear stress of about 1 GPa, and aged them: it put a vacancy (neutral, and +2) or a proton at each O, or a hydride beside each metal atom, relaxed, undid that and relaxed again, and kept any form that was over 0.04 eV lower with no O–O or metal–metal bond. A wider search can still find lower ones. A sputtered or ALD film isn't made so, and its structure may differ.", "known_errors": "At three sites in r²SCAN with a whole hole, a 3×3×3 mesh in place of the four k-points changed the cross-section by 1% on average, and moved the edge and peaks by at most 0.1 eV, though a faint peak can come or go. No larger cell was tried, and no second code has repeated a spectrum.", "lab_check": "Six measured peaks of crystalline β-Ga₂O₃, In₂O₃ and Mg(OH)₂ were compared with our nearest ones. On the scale that we had fixed beforehand, from the highest peaks of ZnO and MgO, r²SCAN's with a whole hole were 1.0 eV off on average, or 30% of the peaks' spacing, which misses our bar of 15%. That matched different peaks of MgO, so after seeing the spectra we set the scale here on ZnO alone. On it the miss is 0.5 eV (15%) with a whole hole in either functional, which is no fresh test. Half a hole does as well on the oxides, but gives no separate first peak in the hydroxide. The heights weren't checked, and we found no measured spectrum of a film like these or of a defect.", "series": "O K edges: oxygen vacancies in amorphous Ga–Zn oxide (Ga:Zn = 5:1)", "cell": {"name": "cell 6, site 113", "atoms_with_no_defect": "Ga60 Zn12 O102", "side_Å": 12.78, "film's_density_g/cm³": 5.2}, "charge": "0", "metals_about_the_vacant_site_in_the_perfect_film": "Ga3", "atoms_within_4_Å_of_the_defect_or_described_below,_by_their_numbers_in_this_cell,_xyz_in_Å": "the vacant site: 0.00 0.00 0.00; Ga 54: 0.21 1.41 0.08; Ga 0: -1.55 -0.21 -0.14; Ga 59: 1.35 -1.26 -1.81; O 161: 2.37 -1.10 -0.29; O 152: 2.00 1.76 -0.28; O 86: -0.19 -2.17 -1.59; O 104: -2.07 -1.67 0.89; O 96: 0.45 2.23 1.78; O 79: -0.61 2.68 -1.01; O 155: 1.37 0.42 -2.66; O 142: -2.40 -0.56 -1.78; O 127: -3.10 0.84 0.32; Ga 14: -0.74 -2.89 1.32; O 73: -0.07 -0.43 3.25; Ga 58: 3.20 0.57 0.60; O 83: 1.13 -2.69 1.68; O 98: 2.58 0.09 2.28; Ga 27: -0.05 1.39 3.33; Ga 5: 1.53 -1.41 3.02; Ga 35: 2.76 1.47 -1.97; Ga 24: -1.51 -1.73 -3.00; Zn 69: -0.41 2.53 -2.94", "about_this_form": ["The film doesn't go back once this defect is undone, so its changes include a lasting rearrangement."], "O": "atom 79", "is": "the most changed O within 4 Å", "neighbours_(and_how_many_O_each_metal_has)": "Ga at 1.82 Å (4 O), Ga at 1.86 Å (3 O), Zn at 1.95 Å (3 O)", "from_the_defect_Å": 2.93, "in_the_perfect_film": "Ga at 1.82 Å (4 O), Ga at 1.84 Å (4 O), Zn at 2.00 Å (3 O)", "moved_from_there_Å": 0.13, "initial-state_shift_in_r²SCAN_eV": -0.21, "of_which_the_change_from_the_perfect_film_eV": -0.41, "absorption_in_the_perfect_film": {"cross-section_in_Mb_at_every_0.5_eV_from_528_eV": {"r²SCAN, whole hole": "0.00 0.00 0.00 0.00 0.00 0.00 0.00 0.01 0.05 0.13 0.28 0.59 1.06 1.33 1.15 0.88 0.86 0.91 0.90 0.95 1.03 0.98 0.77 0.63 0.53 0.44 0.42 0.44 0.49 0.49 0.40 0.31 0.26 0.25 0.29 0.30 0.27 0.27 0.30 0.35 0.36", "r²SCAN, half a hole": "0.00 0.00 0.00 0.00 0.00 0.00 0.00 0.02 0.06 0.12 0.22 0.41 0.72 1.03 1.10 0.95 0.86 0.96 1.03 1.12 1.29 1.27 1.07 0.93 0.77 0.65 0.59 0.64 0.69 0.63 0.51 0.40 0.32 0.33 0.36 0.33 0.31 0.33 0.37 0.40 0.39", "LAK, whole hole": "0.00 0.00 0.00 0.00 0.00 0.00 0.00 0.01 0.06 0.13 0.29 0.64 1.12 1.33 1.11 0.86 0.86 0.89 0.88 0.92 0.98 0.92 0.71 0.58 0.50 0.42 0.40 0.41 0.46 0.47 0.39 0.30 0.26 0.26 0.29 0.29 0.27 0.27 0.30 0.34 0.35"}, "peaks_in_eV_(and_Mb)": {"r²SCAN, whole hole": "534.5 (1.33), 538.1 (1.04), 542.2 (0.50), 545.3 (0.31)", "r²SCAN, half a hole": "534.8 (1.11), 538.2 (1.32), 542.0 (0.69), 544.9 (0.36)", "LAK, whole hole": "534.4 (1.33), 538.1 (0.99), 542.3 (0.48)"}, "edge_eV": {"r²SCAN, whole hole": 532.93, "r²SCAN, half a hole": 533.1, "LAK, whole hole": 532.92}, "mean_energy_eV": {"r²SCAN, whole hole": 538.58, "r²SCAN, half a hole": 539.11, "LAK, whole hole": 538.53}}, "absorption_with_the_defect": {"cross-section_in_Mb_at_every_0.5_eV_from_528_eV": {"r²SCAN, whole hole": "0.00 0.00 0.00 0.00 0.00 0.00 0.00 0.02 0.08 0.18 0.37 0.61 0.89 1.00 0.91 0.84 0.86 0.98 1.05 1.04 1.01 0.84 0.62 0.54 0.55 0.54 0.55 0.58 0.56 0.49 0.41 0.35 0.35 0.34 0.30 0.30 0.31 0.31 0.32 0.33 0.33", "r²SCAN, half a hole": "0.00 0.00 0.00 0.00 0.00 0.00 0.02 0.05 0.10 0.19 0.30 0.46 0.68 0.87 0.87 0.82 0.86 0.95 1.04 1.17 1.26 1.13 0.87 0.75 0.72 0.74 0.80 0.80 0.74 0.66 0.55 0.48 0.44 0.38 0.35 0.36 0.37 0.38 0.39 0.40 0.37", "LAK, whole hole": "0.00 0.00 0.00 0.00 0.00 0.00 0.00 0.03 0.09 0.20 0.40 0.65 0.93 0.98 0.86 0.80 0.86 0.99 1.03 1.00 0.94 0.77 0.57 0.52 0.54 0.53 0.53 0.55 0.53 0.47 0.39 0.35 0.35 0.33 0.30 0.29 0.30 0.30 0.31 0.32 0.32"}, "peaks_in_eV_(and_Mb)": {"r²SCAN, whole hole": "534.4 (1.01), 537.1 (1.05), 541.6 (0.58)", "r²SCAN, half a hole": "534.7 (0.90), 538.0 (1.26), 541.2 (0.81)", "LAK, whole hole": "534.3 (0.99), 536.9 (1.03), 541.6 (0.55)"}, "edge_eV": {"r²SCAN, whole hole": 532.71, "r²SCAN, half a hole": 532.78, "LAK, whole hole": 532.65}, "mean_energy_eV": {"r²SCAN, whole hole": 538.81, "r²SCAN, half a hole": 539.28, "LAK, whole hole": 538.76}}, "change_from_the_perfect_film_eV": {"edge": {"r²SCAN, whole hole": -0.22, "r²SCAN, half a hole": -0.32, "LAK, whole hole": -0.27}, "mean energy": {"r²SCAN, whole hole": 0.23, "r²SCAN, half a hole": 0.18, "LAK, whole hole": 0.23}}, "run_times": ["r²SCAN ground state, with core levels and field gradients, in VASP, 2 runs (173 to 174 atoms): 408 to 478 s each on 16 vCPUs (AMD EPYC, Intel Xeon).", "r²SCAN single point with a core hole, and its absorption at that density, in VASP, 2 runs (173 to 174 atoms): 1,462 to 1,935 s each on 16 vCPUs (AMD EPYC, Intel Xeon).", "r²SCAN single point with half a core hole, and its absorption at that density, in VASP, 2 runs (173 to 174 atoms): 1,696 to 1,769 s each on 16 vCPUs (AMD EPYC).", "LAK single point with a core hole, and its absorption at that density, in VASP, 2 runs (173 to 174 atoms): 1,188 to 1,715 s each on 16 vCPUs (AMD EPYC, Intel Xeon).", "LAK ground state, with core levels and field gradients, in VASP, 2 runs (173 to 174 atoms): 661 to 816 s each on 16 vCPUs (AMD EPYC, Intel Xeon)."]}